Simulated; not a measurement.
{"formula": "Rb2NiNp3O12", "space_group": "C2/m", "property": "magnetic ordering temperature, exchange couplings and magnons", "method": {"name": "r²SCAN+U (U = 2.4 eV on Ni and 1 eV on Np) fit to collinear orders' energies, with a classical Monte Carlo", "program": "The DFT code and UppASD 6.0.2", "known_error": "On oxides and fluorides with a U it was mostly too low, and came within a quarter of the measured ordering temperature for 7 of 9 in our first test but only 1 of 11 in a second, where it gave 0.1 to 2 times the measured one, and it was far too high for a ferromagnetic iodide."}, "notes": ["The couplings are from the energies of collinear orders, with the relaxed crystal held. 13 runs were made, in cells of up to 36 atoms. The k-meshes have 18 to 36 points.", "The Curie–Weiss temperature is much rougher than an ordering temperature, and can have the wrong sign where couplings compete.", "With a U the couplings and magnons may still be too strong. Classical spins order too low, which can hide that in the temperature.", "An element's sites are numbered as they come in the structure.", "The remaining notes are on the crystal's structure and ground state.", "The ground state's moments on neptunium are the spins alone, without the orbital moments that spin–orbit coupling brings. The real moments on neptunium, and their order, may be quite different, or they may vanish.", "In our tests on oxides, the gap in r²SCAN with a U missed measured ones by 0.5 eV on average, and was about as often too wide as too narrow.", "With spin–orbit coupling a gap in r²SCAN+U is usually too narrow, so it needn't be nearer the real one than the gap without.", "r²SCAN+U can choose the wrong magnetic order, or give one to a crystal that really has none.", "With a U, an order of the d orbitals can distort a crystal far more than it really does."], "structure": {"cell": {"a": 12.379, "b": 7.904, "c": 7.281, "beta": 120.27}, "sites": [["Rb", "4i", 0.3675, 0, 0.6163], ["Ni", "2a", 0, 0, 0], ["Np", "2c", 0, 0, 0.5], ["Np", "4e", 0.25, 0.25, 0], ["O", "4i", 0.0624, 0, 0.3151], ["O", "4i", 0.3213, 0, 0.0598], ["O", "8j", 0.1259, 0.1866, 0.0592], ["O", "8j", 0.1334, 0.1987, 0.6823]], "relaxed_in": "r²SCAN+U (U = 2.4 eV on Ni and 1 eV on Np)", "starting_structure": "a calculated one from the Alexandria database"}, "values": {"curie_temperature_K": null}, "ground_state": {"method": "r²SCAN+U", "program": "dft", "energy_above_hull_meV_per_atom": 61, "magnetic_order": "ferromagnetic"}, "notes_on_the_results": {"notes": ["Because of the f moments of Np, none of the figures below is given as a value.", "They are fitted to E = −Σ J e·e over pairs of unit vectors, so a positive J favours parallel spins. There are 6 couplings, out to 7.3 Å, which take in those of longer bonds. Of the couplings, 2 are too small to tell from none, and taken as none. The fit misses the energies by 0.08 meV per spin, where those energies span 15 meV per spin. The spins are Ni 2.0 and Np1 1.0 μB, by the orders' net moments. Spin–orbit coupling is left out, and the functional describes the f moments of Np badly, so what follows may be far from the truth.", "The chief couplings in meV, each with the first atom's number of such neighbours: Ni–Np1 +5.61 (2 at 3.64 Å), −0.07 (4 at 6.67 Å); Ni–Ni +1.25 (2 at 7.28 Å), +2.07 (4 at 7.34 Å).", "All of one atom's couplings add up to: Ni +21.7, Np1 +10.9 meV.", "In the model this order is stable against every small turn, so no spiral, canting or other order lies lower.", "In a classical Monte Carlo (UppASD) it orders at 41 K, against 68 K in mean field. The Curie–Weiss temperature is +67 K for these classical spins.", "Magnons, by UppASD's linear spin-wave theory without anisotropy: their band is 41 meV wide, and the stiffness D of ħω = Dq² is 75 meV Å², the geometric mean of three principal values that run from 40 to 190. That is an exchange stiffness A of 0.29 pJ/m.", "With the same couplings, quantum spins that all had one S would have mean-field and Curie–Weiss temperatures (S + 1)/S times as large as these classical ones. But the model's moments differ in size, and if the real spins do too, no such factor holds.", "The remaining notes are on the crystal's structure and ground state.", "The crystal's relaxation began in space group R-3m with 18 atoms in the primitive cell, and didn't keep that symmetry."]}, "run_times": {"this_property": ["r²SCAN+U single point, 11 runs (36 atoms, spin-polarised): from 57 s to 2.2 min (both of those: 18 k-points) on 16 vCPUs (Intel Xeon), summing to 15 min.", "r²SCAN+U single point, 2 runs (18 atoms, 36 k-points, spin-polarised): 2.3 to 2.4 min each on 4 vCPUs (Intel Xeon).", "UppASD, classical Heisenberg Monte Carlo temperature scan with the model's ground state and spin waves (2 spins and 9 couplings per cell, supercells of some thousands of spins): 23 s on 16 vCPUs (AMD EPYC).", "Together these used 4.3 vCPU-hours."]}}